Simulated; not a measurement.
{"formula": "SrNb8O14", "space_group": "Pbam", "property": "spin–orbit splittings at the band edges", "method": {"name": "r²SCAN with spin–orbit coupling", "program": "dft", "known_error": "In our tests on 11 semiconductors with no atom heavier than tellurium, r²SCAN's split-off energies were typically 5% under the measured ones (in Carrier and Wei, arXiv:cond-mat/0403409), while its gaps are usually too narrow, and its spin splittings have had only one test against measurement (Sakano et al., arXiv:1205.3005)."}, "notes": ["The bands, and so the gap, were made self-consistent with spin–orbit coupling, with no atom moved.", "The crystal has an inversion, which with time reversal keeps every level twofold, so no band's spins are split.", "Coordinates of k are in the reciprocal axes of the conventional cell."], "caution": "The crystal's structure or ground state is in some doubt; see the notes after the results.", "structure": {"cell": {"a": 9.253, "b": 10.282, "c": 5.949}, "sites": [["Sr", "2a", 0, 0, 0], ["Nb", "4g", 0.1196, 0.335, 0], ["Nb", "4h", 0.1169, 0.8371, 0.5], ["Nb", "8i", 0.1253, 0.5767, 0.2313], ["O", "2b", 0, 0, 0.5], ["O", "2d", 0, 0.5, 0.5], ["O", "4g", 0.2365, 0.1513, 0], ["O", "4h", 0.2331, 0.6802, 0.5], ["O", "8i", 0.0056, 0.7536, 0.2467], ["O", "8i", 0.2393, 0.9135, 0.2467]], "relaxed_in": "r²SCAN", "starting_structure": "a measured one from the Crystallography Open Database"}, "values": {"r²SCAN_gap_without_the_coupling_eV": 0.41, "r²SCAN_gap_with_the_coupling_eV": 0.41, "valence_top_at": "near k = (0, 0.11, 0.23)", "conduction_bottom_at": "near k = (0, 0.15, 0)", "valence_spin_splitting_meV": 0, "valence_spin_splitting_coefficient_α_eV_Å": 0, "conduction_spin_splitting_meV": 0, "conduction_spin_splitting_coefficient_α_eV_Å": 0}, "ground_state": {"method": "r²SCAN", "program": "dft", "energy_above_hull_meV_per_atom": 0, "magnetic_order": "none"}, "notes_on_the_results": {"notes": ["Without the coupling, neither edge is a threefold level that lies clear of the other bands, so no split-off energy is given.", "The remaining notes are on the crystal's structure and ground state.", "In r²SCAN, a gap as narrow as this crystal's is often half the real one, or less."]}, "run_times": {"this_property": ["r²SCAN+SOC single point with band energies (46 atoms, 45 k-points, with a search for the band edges): 43 min on 16 vCPUs (AMD EPYC)."]}}